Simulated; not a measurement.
{"material": "amorphous Zr₀.₈B₀.₂O₁.₆₃N₀.₁₈ on monolayer MoS₂", "family": "amorphous insulators on monolayer channels", "design": {"channel": "MoS2", "host": "Zr", "guest": "B", "share": 0.2, "nitrogen": 0.1}, "what": "one periodic stack of amorphous Zr₀.₈B₀.₂O₁.₆₃N₀.₁₈ and monolayer MoS₂, with two interfaces", "formula": "Mo12Zr33B8H8N8O70S24", "method": "A stack is periodic, with one perfect trigonal prismatic sheet of 12 formula units between the two faces of a film of the insulator. The film was melted and quenched alone by the learned potential PET-MAD, with every mass set to 25 u, and four hydrogens on each face, which extra anions balance (two H₂O in an oxide). Restraints kept it within 21 Å, the anions apart, and each hydrogen on an anion near its face. That potential, with D3's dispersion, laid the sheet on the film and set the stack's height. Then r²SCAN+rVV10 relaxed its atoms for up to about eight steps at Γ, and r²SCAN at one other k-point lined up the sheet and the film's middle by the potentials at their atoms. The insulator's edges are medians over 6 cells of the glass alone, which PET-MAD quenched and r²SCAN relaxed. They are from PBE0 with 1/ε∞ of exact exchange, in one snapshot of PET-MAD's zero-point and 300 K vibrations. The sheet is cut from the 2H crystal, as r²SCAN+rVV10 relaxes that. Its edges are the free sheet's in HSE06, each moved as spin–orbit coupling moves r²SCAN's. The code is our DFT code, but for the crystal, the spin–orbit shifts and the glass's ε∞, which are VASP's.", "check_against_measurements": {"summary": "This method failed its check, against 20 barriers for holes by photoemission on MoS₂ and WS₂ of one or more layers. A change of insulator was 1.31 eV off (root mean square), where 0.5 was allowed and predicting no change gives 1.28. The values were 1.0 eV off, and the worst, one each of TiO₂ and ZnO, 2.5 eV. Three changes of channel on silica were 0.95 eV off, against 0.57. Six conduction edges by internal photoemission were from 0.4 eV too low to 1.4 eV too high. These figures are from before hydrogen was tethered to the anions in the melt. The channel's gap, which the barrier for electrons subtracts, is unchecked, as are the density, the permittivity and the bonds.", "properties": {}}, "caveats": ["The barriers rest on the dipoles of the film's faces, which the potential and the assumed amount of hydrogen set, and the standard errors leave that out. The potential feels no long-range field, and nothing keeps a film unpolarised. So a stack's barriers are for the film's middle, between faces whose own can differ by 2 eV. An insulator that is grown on a sheet may meet it quite differently, and its screening of the sheet's gap isn't included.", "A stack has a gap if r²SCAN gives it over 0.3 eV at its one k-point. The others are averaged in, and the mean is unsound if they are the majority.", "By our own rule, a cell is partly crystallised if its cations' strongest Bragg peak is over half a perfect crystal's. Glassy ones have 0.15 to 0.4 of it, and some lie between.", "The hybrid's gaps of these glasses can miss those of real films by about 2 eV either way. Silica's is 9.9 eV against a measured 8.9 (Afanas'ev and Stesmans, 2000).", "The quick quench leaves defects in some films, such as molecules of water, or silicon with under four anions."], "against_photoemission": "This very pair wasn't compared. In the check's ZrO₂ on monolayer MoS₂, the barrier for holes is 1.51 eV below one group's measured value. In the check's ZrO₂ on multilayer MoS₂, the barrier for holes is 0.23 eV above one group's measured value. Those two groups' measurements conflict by about 1.7 eV, once the calculated change with thickness is allowed for. Nitrogen moves the valence edge, and this design may miss by another amount.", "this_stack": {"electron_barrier_ev": 1.265, "hole_barrier_ev": 1.626, "r2scan_gap_at_one_k_point_ev": 2.065}, "mean_of_all_stacks": {"electron_barrier_ev": 1.737, "hole_barrier_ev": 1.161, "percent_with_a_gap": 100.0}, "partly_crystallised": false, "strongest_bragg_peak_of_the_cations": 0.165, "closest_pair_across_without_hydrogen": {"atoms": "S–O", "angstrom": 3.04}, "hydrogens_on_no_anion": 0, "oxygens_with_two_or_more_hydrogens": 0, "quench_ps": 14.1, "structure_from_learned_potential": {"lattice_angstrom": [[11.0, 0.0, 0.0], [-5.5, 9.526, 0.0], [0.0, 0.0, 25.672]], "sites_fractional": [["Mo", 0.1535, 0.6562, 0.0548], ["S", 0.821, 0.3219, 0.9953], ["S", 0.8194, 0.3238, 0.1156], ["Mo", 0.3184, 0.9892, 0.056], ["S", 0.9861, 0.6567, 0.9942], ["S", 0.9839, 0.655, 0.1139], ["Mo", 0.1525, 0.1571, 0.0553], ["S", 0.8197, 0.8246, 0.9941], ["S", 0.8185, 0.8232, 0.1154], ["Mo", 0.32, 0.4906, 0.0549], ["S", 0.9861, 0.1569, 0.9946], ["S", 0.9857, 0.1567, 0.116], ["Mo", 0.487, 0.8235, 0.0551], ["S", 0.1529, 0.4894, 0.9945], ["S", 0.1536, 0.4905, 0.1156], ["Mo", 0.4863, 0.3239, 0.0551], ["S", 0.1529, 0.9905, 0.9948], ["S", 0.1515, 0.9902, 0.1161], ["Mo", 0.6529, 0.6574, 0.0543], ["S", 0.3193, 0.3236, 0.9944], ["S", 0.32, 0.3245, 0.1156], ["Mo", 0.819, 0.9901, 0.0551], ["S", 0.4859, 0.6571, 0.9942], ["S", 0.487, 0.657, 0.1153], ["Mo", 0.6528, 0.1558, 0.0555], ["S", 0.3201, 0.8242, 0.9948], ["S", 0.3198, 0.8228, 0.1159], ["Mo", 0.818, 0.4884, 0.0543], ["S", 0.4834, 0.1546, 0.9959], ["S", 0.4863, 0.1576, 0.1162], ["Mo", 0.9852, 0.824, 0.0548], ["S", 0.6523, 0.49, 0.9939], ["S", 0.6536, 0.492, 0.1146], ["Mo", 0.9868, 0.3232, 0.0555], ["S", 0.6528, 0.99, 0.9946], ["S", 0.6528, 0.9899, 0.1158], ["B", 0.6611, 0.4098, 0.3733], ["Zr", 0.0441, 0.6252, 0.3667], ["Zr", 0.9263, 0.9391, 0.3724], ["O", 0.0741, 0.5749, 0.5457], ["O", 0.6711, 0.1619, 0.4357], ["O", 0.3992, 0.7774, 0.5486], ["O", 0.1883, 0.2595, 0.4381], ["O", 0.5828, 0.3662, 0.4259], ["O", 0.3972, 0.0023, 0.7072], ["Zr", 0.9978, 0.9496, 0.5796], ["N", 0.6461, 0.2755, 0.8929], ["O", 0.5149, 0.446, 0.8618], ["O", 0.631, 0.5013, 0.3408], ["O", 0.5714, 0.762, 0.7871], ["O", 0.9857, 0.584, 0.289], ["Zr", 0.2058, 0.3241, 0.358], ["Zr", 0.3987, 0.3707, 0.463], ["O", 0.776, 0.8433, 0.5724], ["O", 0.7202, 0.6733, 0.668], ["O", 0.0923, 0.4321, 0.3462], ["O", 0.7433, 0.3635, 0.525], ["O", 0.5873, 0.4137, 0.5941], ["O", 0.4701, 0.1379, 0.5818], ["O", 0.9729, 0.8822, 0.2958], ["O", 0.5302, 0.5298, 0.7433], ["Zr", 0.3419, 0.3662, 0.7216], ["Zr", 0.0589, 0.6555, 0.6144], ["Zr", 0.9035, 0.7697, 0.7189], ["O", 0.3485, 0.1163, 0.2613], ["O", 0.3679, 0.9418, 0.4679], ["O", 0.8146, 0.4672, 0.3859], ["O", 0.3253, 0.3826, 0.5366], ["O", 0.2165, 0.1027, 0.5723], ["B", 0.0939, 0.7066, 0.27], ["Zr", 0.4735, 0.1344, 0.4152], ["O", 0.6714, 0.2877, 0.6755], ["O", 0.7893, 0.1385, 0.7601], ["O", 0.7264, 0.8644, 0.3531], ["Zr", 0.9207, 0.104, 0.7201], ["O", 0.0917, 0.873, 0.5191], ["Zr", 0.216, 0.9519, 0.6765], ["Zr", 0.5103, 0.1906, 0.7367], ["N", 0.9633, 0.117, 0.5546], ["Zr", 0.9529, 0.7596, 0.4648], ["Zr", 0.3804, 0.7914, 0.339], ["O", 0.9534, 0.3109, 0.4718], ["Zr", 0.3858, 0.7658, 0.4657], ["N", 0.3763, 0.2447, 0.7756], ["O", 0.0323, 0.9652, 0.6549], ["O", 0.518, 0.6433, 0.5827], ["O", 0.3072, 0.0754, 0.3706], ["O", 0.5113, 0.9832, 0.3672], ["Zr", 0.2, 0.9914, 0.307], ["Zr", 0.7549, 0.9357, 0.8206], ["O", 0.6127, 0.9034, 0.485], ["O", 0.3325, 0.3505, 0.3008], ["O", 0.9652, 0.9493, 0.4533], ["O", 0.7697, 0.6366, 0.5067], ["O", 0.7386, 0.7804, 0.8629], ["Zr", 0.3062, 0.9976, 0.5352], ["Zr", 0.7037, 0.6307, 0.5909], ["Zr", 0.6779, 0.265, 0.5899], ["O", 0.4546, 0.6775, 0.3071], ["O", 0.6052, 0.4028, 0.2276], ["B", 0.7805, 0.5046, 0.7618], ["O", 0.366, 0.2247, 0.6731], ["Zr", 0.4561, 0.2445, 0.8517], ["N", 0.9481, 0.4003, 0.8433], ["B", 0.2756, 0.5196, 0.6613], ["O", 0.966, 0.0618, 0.8117], ["Zr", 0.5934, 0.7389, 0.7096], ["O", 0.1343, 0.2322, 0.7395], ["O", 0.3304, 0.5616, 0.7085], ["O", 0.497, 0.7578, 0.4037], ["O", 0.106, 0.9377, 0.7496], ["B", 0.7953, 0.4136, 0.6744], ["O", 0.2428, 0.7059, 0.3973], ["N", 0.812, 0.6364, 0.7826], ["Zr", 0.6043, 0.8679, 0.5758], ["O", 0.0946, 0.1115, 0.3409], ["O", 0.5916, 0.2714, 0.3464], ["O", 0.1009, 0.7654, 0.2224], ["Zr", 0.3082, 0.5569, 0.5601], ["O", 0.3837, 0.1795, 0.4823], ["Zr", 0.3757, 0.2875, 0.5976], ["O", 0.9115, 0.1571, 0.6454], ["Zr", 0.4879, 0.3096, 0.2874], ["O", 0.0158, 0.5861, 0.4578], ["O", 0.0767, 0.7449, 0.6864], ["O", 0.8796, 0.0905, 0.4068], ["O", 0.7372, 0.6976, 0.4236], ["B", 0.6757, 0.635, 0.4697], ["B", 0.8781, 0.1332, 0.5937], ["Zr", 0.753, 0.2315, 0.8267], ["O", 0.9198, 0.7157, 0.5951], ["O", 0.868, 0.4439, 0.6285], ["Zr", 0.6681, 0.9762, 0.412], ["N", 0.8056, 0.89, 0.7328], ["O", 0.0072, 0.7844, 0.3879], ["O", 0.5269, 0.1266, 0.8073], ["O", 0.5386, 0.5759, 0.481], ["Zr", 0.6283, 0.6125, 0.8186], ["O", 0.2973, 0.4127, 0.6383], ["O", 0.7388, 0.1096, 0.581], ["O", 0.6963, 0.3731, 0.7811], ["O", 0.3918, 0.466, 0.3936], ["Zr", 0.5667, 0.6423, 0.3599], ["Zr", 0.8111, 0.3613, 0.4557], ["B", 0.1065, 0.5694, 0.4947], ["O", 0.7262, 0.0647, 0.8647], ["O", 0.5768, 0.8552, 0.6519], ["O", 0.2555, 0.1136, 0.8659], ["Zr", 1.0, 0.1601, 0.4751], ["N", 0.2334, 0.5653, 0.4856], ["N", 0.202, 0.794, 0.3074], ["O", 0.2113, 0.5705, 0.6296], ["Zr", 0.1575, 0.0967, 0.7986], ["O", 0.223, 0.8655, 0.6042], ["O", 0.8412, 0.5133, 0.7122], ["H", 0.0279, 0.7083, 0.1977], ["H", 0.7047, 0.4566, 0.2222], ["H", 0.9227, 0.7864, 0.2839], ["H", 0.035, 0.4039, 0.3151], ["H", 0.0258, 0.3916, 0.8609], ["H", 0.7052, 0.3694, 0.9107], ["H", 0.9822, 0.5035, 0.8379], ["H", 0.6348, 0.1998, 0.9183]]}, "structure_after_r2scan": {"lattice_angstrom": [[11.0, 0.0, 0.0], [-5.5, 9.526, 0.0], [0.0, 0.0, 25.672]], "sites_fractional": [["Mo", 0.1325, 0.6413, 0.0589], ["S", 0.801, 0.3072, 0.9991], ["S", 0.7984, 0.3084, 0.12], ["Mo", 0.2977, 0.974, 0.0595], ["S", 0.9656, 0.6416, 0.9977], ["S", 0.9634, 0.6402, 0.1183], ["Mo", 0.1324, 0.1415, 0.0591], ["S", 0.7993, 0.8097, 0.9975], ["S", 0.7984, 0.8082, 0.1194], ["Mo", 0.2993, 0.475, 0.0589], ["S", 0.9661, 0.1421, 0.9982], ["S", 0.9656, 0.141, 0.1201], ["Mo", 0.4654, 0.8083, 0.0588], ["S", 0.1323, 0.4744, 0.9983], ["S", 0.1333, 0.4756, 0.1201], ["Mo", 0.4653, 0.3083, 0.0589], ["S", 0.1323, 0.9752, 0.998], ["S", 0.1312, 0.9746, 0.12], ["Mo", 0.6325, 0.6425, 0.0581], ["S", 0.2986, 0.3081, 0.998], ["S", 0.2994, 0.3084, 0.1199], ["Mo", 0.7988, 0.9752, 0.0588], ["S", 0.465, 0.6419, 0.9976], ["S", 0.4665, 0.6419, 0.1195], ["Mo", 0.6317, 0.1411, 0.0593], ["S", 0.2985, 0.8083, 0.9981], ["S", 0.299, 0.8076, 0.1199], ["Mo", 0.7978, 0.474, 0.0583], ["S", 0.4632, 0.1397, 0.9988], ["S", 0.465, 0.1417, 0.1202], ["Mo", 0.9651, 0.809, 0.0585], ["S", 0.6315, 0.4749, 0.9976], ["S", 0.6323, 0.4764, 0.1187], ["Mo", 0.9665, 0.3083, 0.0596], ["S", 0.6319, 0.9751, 0.998], ["S", 0.6319, 0.9745, 0.1198], ["B", 0.6677, 0.4122, 0.3714], ["Zr", 0.0501, 0.6245, 0.367], ["Zr", 0.9172, 0.9223, 0.3762], ["O", 0.08, 0.5741, 0.5449], ["O", 0.6768, 0.1637, 0.4337], ["O", 0.406, 0.7851, 0.5477], ["O", 0.1902, 0.2537, 0.4385], ["O", 0.5897, 0.3659, 0.4243], ["O", 0.4084, 0.0118, 0.7065], ["Zr", 0.0153, 0.9612, 0.5775], ["N", 0.6483, 0.2847, 0.8941], ["O", 0.5161, 0.4566, 0.8599], ["O", 0.6291, 0.4994, 0.3411], ["O", 0.582, 0.7799, 0.7835], ["O", 0.9926, 0.5783, 0.2893], ["Zr", 0.1963, 0.3112, 0.357], ["Zr", 0.4017, 0.3704, 0.4601], ["O", 0.7914, 0.8557, 0.5728], ["O", 0.7383, 0.6849, 0.6661], ["O", 0.0888, 0.4266, 0.3474], ["O", 0.756, 0.3715, 0.5244], ["O", 0.6023, 0.4254, 0.5946], ["O", 0.4857, 0.153, 0.5802], ["O", 0.9623, 0.8658, 0.2993], ["O", 0.5336, 0.5455, 0.7392], ["Zr", 0.3464, 0.3737, 0.7192], ["Zr", 0.0747, 0.6682, 0.6118], ["Zr", 0.9156, 0.776, 0.7188], ["O", 0.3269, 0.101, 0.2562], ["O", 0.3806, 0.9479, 0.4641], ["O", 0.8218, 0.4745, 0.3853], ["O", 0.3468, 0.3938, 0.5344], ["O", 0.2316, 0.1129, 0.5674], ["B", 0.0955, 0.7045, 0.2709], ["Zr", 0.482, 0.1381, 0.4111], ["O", 0.6833, 0.3001, 0.6758], ["O", 0.7909, 0.1425, 0.7609], ["O", 0.7239, 0.8642, 0.3525], ["Zr", 0.9285, 0.1164, 0.7203], ["O", 0.1173, 0.877, 0.5168], ["Zr", 0.2274, 0.9622, 0.6761], ["Zr", 0.5203, 0.1999, 0.7359], ["N", 0.9761, 0.1276, 0.556], ["Zr", 0.9681, 0.7621, 0.4677], ["Zr", 0.3845, 0.7909, 0.3373], ["O", 0.9554, 0.3091, 0.47], ["Zr", 0.39, 0.7674, 0.4648], ["N", 0.3838, 0.2538, 0.7736], ["O", 0.0482, 0.978, 0.6518], ["O", 0.5361, 0.6535, 0.5733], ["O", 0.3317, 0.1079, 0.3604], ["O", 0.5146, 0.9857, 0.3635], ["Zr", 0.1901, 0.9849, 0.3064], ["Zr", 0.7621, 0.9469, 0.8194], ["O", 0.6209, 0.9056, 0.4842], ["O", 0.3186, 0.3345, 0.2995], ["O", 0.9678, 0.9464, 0.4597], ["O", 0.7702, 0.6427, 0.5035], ["O", 0.7405, 0.7883, 0.8612], ["Zr", 0.325, 0.0079, 0.5326], ["Zr", 0.7194, 0.6419, 0.5886], ["Zr", 0.6933, 0.2767, 0.5901], ["O", 0.4557, 0.6716, 0.3081], ["O", 0.5894, 0.3743, 0.2309], ["B", 0.785, 0.5133, 0.7621], ["O", 0.3694, 0.2282, 0.6708], ["Zr", 0.4626, 0.257, 0.8507], ["N", 0.9527, 0.4124, 0.8395], ["B", 0.2734, 0.5203, 0.6614], ["O", 0.9733, 0.0713, 0.8095], ["Zr", 0.6143, 0.7557, 0.7069], ["O", 0.1414, 0.2368, 0.7383], ["O", 0.3016, 0.5419, 0.7116], ["O", 0.4999, 0.7625, 0.4029], ["O", 0.116, 0.944, 0.7486], ["B", 0.8074, 0.4268, 0.6751], ["O", 0.2486, 0.7061, 0.3971], ["N", 0.8108, 0.6446, 0.7812], ["Zr", 0.6184, 0.8784, 0.5717], ["O", 0.0888, 0.094, 0.3443], ["O", 0.6066, 0.2753, 0.3447], ["O", 0.096, 0.7656, 0.2243], ["Zr", 0.3228, 0.5656, 0.5603], ["O", 0.3922, 0.1811, 0.4787], ["Zr", 0.3911, 0.2953, 0.5956], ["O", 0.9201, 0.1718, 0.6459], ["Zr", 0.4696, 0.2833, 0.2904], ["O", 0.0226, 0.5824, 0.457], ["O", 0.0808, 0.7521, 0.6836], ["O", 0.882, 0.0827, 0.4078], ["O", 0.7596, 0.7097, 0.4185], ["B", 0.6876, 0.6444, 0.4631], ["B", 0.889, 0.1433, 0.5941], ["Zr", 0.7568, 0.2387, 0.8278], ["O", 0.9348, 0.7263, 0.5881], ["O", 0.8801, 0.4599, 0.6291], ["Zr", 0.6706, 0.9779, 0.41], ["N", 0.8203, 0.9018, 0.7305], ["O", 0.0259, 0.7914, 0.3919], ["O", 0.5344, 0.1369, 0.8069], ["O", 0.5473, 0.584, 0.4655], ["Zr", 0.6284, 0.623, 0.8168], ["O", 0.3163, 0.4304, 0.6353], ["O", 0.7489, 0.1172, 0.5803], ["O", 0.6984, 0.3827, 0.7815], ["O", 0.382, 0.4555, 0.3904], ["Zr", 0.5628, 0.6356, 0.3621], ["Zr", 0.8158, 0.3635, 0.454], ["B", 0.1129, 0.5655, 0.4943], ["O", 0.7364, 0.0753, 0.8654], ["O", 0.5811, 0.8541, 0.6478], ["O", 0.2631, 0.1263, 0.8647], ["Zr", 0.0036, 0.1599, 0.4759], ["N", 0.2417, 0.5648, 0.4857], ["N", 0.2042, 0.7931, 0.3081], ["O", 0.2207, 0.5803, 0.6281], ["Zr", 0.1644, 0.1043, 0.7972], ["O", 0.2365, 0.878, 0.6044], ["O", 0.8536, 0.523, 0.7143], ["H", 0.0196, 0.707, 0.201], ["H", 0.6876, 0.4384, 0.2258], ["H", 0.9065, 0.7775, 0.2818], ["H", 0.0358, 0.4067, 0.3152], ["H", 0.0334, 0.4027, 0.8539], ["H", 0.7067, 0.3786, 0.9121], ["H", 0.9875, 0.5164, 0.8359], ["H", 0.6346, 0.2097, 0.9203]]}, "definitions": "The barrier for holes is the channel's valence edge less the insulator's, and that for electrons is the insulator's conduction edge less the channel's. By our own rule, the glass's valence edge passes over one filled level for every 20 anions, which in oxides usually puts it 0.2 to 0.7 eV under the highest, and with nitrogen can put it further. Its conduction edge passes over up to as many empty levels that are spread over fewer than ten atoms.", "run_times": ["r²SCAN and HSE06 on the channel in our DFT code, 2 runs (3 to 12 atoms): 8 to 30 s each on 16 vCPUs (AMD EPYC, Intel Xeon).", "melt, quench and vibrations of the glass with PET-MAD, 6 runs (104 atoms): 1,571 to 3,755 s each on 4 vCPUs (AMD EPYC).", "r²SCAN relaxation of the glass in our DFT code, 6 runs (104 atoms): 183 to 572 s each on 16 vCPUs (AMD EPYC).", "levels of the glass in our DFT code, once with HSE06 and twice with dielectric-dependent PBE0, 6 runs (104 atoms): 199 to 357 s each on 16 vCPUs (AMD EPYC, Intel Xeon).", "melt and quench of the film with PET-MAD, 16 runs (127 atoms): 1,242 to 2,470 s each on 4 vCPUs (AMD EPYC, Intel Xeon).", "relaxation of the sheet on the film with PET-MAD and D3, 16 runs (163 atoms): 419 to 796 s each on 4 vCPUs (AMD EPYC).", "r²SCAN+rVV10 relaxation of the stack in our DFT code, 16 runs (163 atoms): 75 to 118 s each on 16 vCPUs (AMD EPYC, Intel Xeon)."]}